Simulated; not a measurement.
{"material": "Pb(111) on B-ended ReB₂(0001) (rhenium diboride structure)", "family": "metal films on borides", "design": {"metal": "Pb(111)", "substrate": "ReB2(0001):B"}, "interface": "Pb(111) on B-ended ReB₂(0001) (rhenium diboride structure)", "metal_structure": "fcc", "model": "A clean film on a clean face, at 0 K. It is strained to a common cell with at least six of its atoms to a layer, and never to a smaller one or a multiple of that, even where the two lattices match, so it usually meets the face at many different sites. The work of adhesion is the work to part them, or twice the metal's surface energy if that is less. The contact angle follows from it by the Young–Dupré equation.", "method": "r²SCAN+rVV10 with PAW at 450 eV, in the DFT code. The learned potential PET-MAD searched for the face's reconstruction and the film's placing, and DFT relaxed the lowest that it found, with the ceramic's lower half held and the film's outer layers rigid. There is no dipole correction. Each material's crystal and surface energy, and an insulator's band edges, were calculated once beforehand, and aren't among this design's timed runs.", "check_against_measurements": {"summary": "The work of adhesion was compared with published wetting, mostly read at second hand (Samsonov 1973, Passerone 2006 and 2007, and others). Nearly all is of liquid drops, whose works were divided by 0.78, the median ratio of the liquids' measured tensions to the calculated surface energies. On 18 pairs, changes were 1.21 J/m² off, against 1.36 for predicting none. All 18 were calculated to wet fully, though 13 were measured at over 90°, perhaps on oxidised faces. Each value is then twice the metal's surface energy, whatever the substrate. With one disputed pair, Cu on TiB₂, the method is no better than predicting no change. The height is unchecked. Those pairs are all on TiB₂, ZrB₂ and HfB₂, so the other borides are unchecked, as are films of Sb, Bi and compounds.", "properties": {"work of adhesion": {"bar": "missed, with an error in a change of 1.21 J/m² where at most 0.45 was allowed, and 55% of signs right where 80% were needed", "least_change_taken_as_resolved": "1.3 J/m²"}}}, "warnings": ["This face's ending names its highest atoms, or an ionic crystal's highest cation, which needn't make up its whole outer plane."], "work_of_adhesion_J_per_m2": 0.88, "work_to_part_J_per_m2": 0.88, "work_to_part_before_sides_relax_J_per_m2": 1.03, "work_to_part_by_PET_MAD_J_per_m2": 0.66, "given_back_as_sides_relax_J_per_m2": {"film": 0.15, "ceramic": 0.01}, "contact_angle_degrees": 28, "metal_surface_energy_J_per_m2": 0.47, "ceramic_surface_energy_mean_of_both_faces_J_per_m2": 4.27, "first_layer_above_highest_ceramic_atom_angstrom": 2.63, "first_layer_to_nearest_ceramic_atom": {"Pb–Re": {"least_angstrom": 4.34, "mean_angstrom": 4.49, "film_atoms": 9, "film_atoms_near_the_least": 9, "near_means_within_angstrom": 0.35}, "Pb–B": {"least_angstrom": 2.67, "mean_angstrom": 2.75, "film_atoms": 9, "film_atoms_near_the_least": 9, "near_means_within_angstrom": 0.35}}, "in_the_top_angstrom_of_a_cell_of_the_bare_face": "2 B", "area_angstrom2": 94.5, "film_principal_strains": [-0.006, -0.006], "angle_as_laid_between_film_shortest_in_plane_bond_and_face_shortest_repeat_degrees": 13.9, "k_mesh": [3, 3, 1], "crystals": ["ReB₂ is indexed in P63/mmc, with a = 2.897 Å, c = 7.457 Å, as DFT relaxed it. It started from the Crystallography Open Database's entry 2310090, which PET-MAD relaxed first."], "structure_relaxed_by_PET_MAD": {"cell_angstrom": [[2.897, -10.036, 0.0], [10.14, -2.509, 0.0], [0.0, 0.0, 35.288]], "elements": ["Re", "Re", "Re", "Re", "Re", "Re", "Re", "Re", "Re", "Re", "Re", "Re", "Re", "B", "B", "B", "B", "B", "B", "B", "B", "B", "B", "B", "B", "B", "B", "B", "B", "B", "B", "B", "B", "B", "B", "B", "B", "B", "B", "Re", "Re", "Re", "Re", "Re", "Re", "Re", "Re", "Re", "Re", "Re", "Re", "Re", "B", "B", "B", "B", "B", "B", "B", "B", "B", "B", "B", "B", "B", "B", "B", "B", "B", "B", "B", "B", "B", "B", "B", "B", "B", "B", "Re", "Re", "Re", "Re", "Re", "Re", "Re", "Re", "Re", "Re", "Re", "Re", "Re", "B", "B", "B", "B", "B", "B", "B", "B", "B", "B", "B", "B", "B", "B", "B", "B", "B", "B", "B", "B", "B", "B", "B", "B", "B", "B", "Re", "Re", "Re", "Re", "Re", "Re", "Re", "Re", "Re", "Re", "Re", "Re", "Re", "B", "B", "B", "B", "B", "B", "B", "B", "B", "B", "B", "B", "B", "B", "B", "B", "B", "B", "B", "B", "B", "B", "B", "B", "B", "B", "Pb", "Pb", "Pb", "Pb", "Pb", "Pb", "Pb", "Pb", "Pb", "Pb", "Pb", "Pb", "Pb", "Pb", "Pb", "Pb", "Pb", "Pb", "Pb", "Pb", "Pb", "Pb", "Pb", "Pb", "Pb", "Pb", "Pb", "Pb", "Pb", "Pb", "Pb", "Pb", "Pb", "Pb", "Pb", "Pb"], "positions_angstrom": [[10.14, -9.2, 5.5], [7.243, -9.2, 5.5], [4.346, -9.2, 5.5], [8.692, -6.691, 5.5], [5.794, -6.691, 5.5], [2.897, -6.691, 5.5], [7.243, -4.182, 5.5], [4.346, -4.182, 5.5], [1.448, -4.182, 5.5], [5.794, -1.673, 5.5], [2.897, -1.673, 5.5], [10.14, -4.182, 5.5], [11.589, -11.709, 5.5], [8.692, -8.364, 6.897], [5.794, -8.364, 6.897], [2.897, -8.364, 6.897], [7.243, -5.854, 6.897], [4.346, -5.854, 6.897], [11.589, -8.364, 6.897], [5.794, -3.345, 6.897], [2.897, -3.345, 6.897], [10.14, -5.854, 6.897], [7.243, -10.873, 6.897], [1.449, -0.836, 6.897], [8.692, -3.345, 6.897], [10.14, -10.873, 6.897], [10.14, -9.2, 7.626], [7.243, -9.2, 7.626], [4.346, -9.2, 7.626], [8.692, -6.691, 7.626], [5.794, -6.691, 7.626], [2.897, -6.691, 7.626], [7.243, -4.182, 7.626], [4.346, -4.182, 7.626], [1.448, -4.182, 7.626], [5.794, -1.673, 7.626], [2.897, -1.673, 7.626], [10.14, -4.182, 7.626], [11.589, -11.709, 7.626], [8.692, -8.364, 9.138], [5.794, -8.364, 9.138], [2.897, -8.364, 9.138], [7.243, -5.854, 9.138], [4.346, -5.854, 9.138], [11.589, -8.364, 9.138], [5.794, -3.345, 9.138], [2.897, -3.345, 9.138], [10.14, -5.854, 9.138], [7.243, -10.873, 9.138], [1.449, -0.836, 9.138], [8.692, -3.345, 9.138], [10.14, -10.873, 9.138], [10.14, -9.2, 10.646], [7.243, -9.2, 10.646], [4.346, -9.2, 10.646], [8.692, -6.691, 10.646], [5.794, -6.691, 10.646], [2.897, -6.691, 10.646], [7.243, -4.182, 10.646], [4.346, -4.182, 10.646], [1.449, -4.182, 10.646], [5.794, -1.673, 10.646], [2.897, -1.673, 10.646], [10.14, -4.182, 10.646], [11.589, -11.709, 10.646], [8.692, -8.364, 11.371], [5.794, -8.364, 11.371], [2.897, -8.364, 11.371], [7.243, -5.854, 11.371], [4.346, -5.854, 11.371], [11.589, -8.364, 11.371], [5.794, -3.345, 11.371], [2.897, -3.345, 11.371], [10.14, -5.854, 11.371], [7.243, -10.873, 11.371], [1.449, -0.836, 11.371], [8.692, -3.345, 11.371], [10.14, -10.873, 11.371], [10.141, -9.201, 12.891], [7.244, -9.201, 12.89], [4.348, -9.201, 12.889], [8.692, -6.691, 12.889], [5.796, -6.691, 12.889], [2.898, -6.692, 12.89], [7.244, -4.182, 12.889], [4.347, -4.183, 12.889], [1.449, -4.183, 12.889], [5.796, -1.673, 12.89], [2.899, -1.674, 12.889], [10.142, -4.182, 12.888], [11.59, -11.709, 12.89], [8.691, -8.365, 14.39], [5.795, -8.365, 14.389], [2.898, -8.365, 14.388], [7.242, -5.855, 14.388], [4.346, -5.856, 14.39], [11.588, -8.366, 14.389], [5.794, -3.347, 14.389], [2.897, -3.349, 14.387], [10.139, -5.856, 14.387], [7.243, -10.875, 14.389], [1.449, -0.838, 14.387], [8.691, -3.346, 14.387], [10.14, -10.874, 14.39], [10.139, -9.202, 15.096], [7.243, -9.203, 15.095], [4.348, -9.2, 15.093], [8.688, -6.692, 15.093], [5.794, -6.692, 15.094], [2.898, -6.693, 15.094], [7.242, -4.182, 15.094], [4.346, -4.185, 15.094], [1.448, -4.185, 15.093], [5.795, -1.675, 15.096], [2.899, -1.677, 15.092], [10.14, -4.183, 15.09], [11.59, -11.709, 15.094], [8.688, -8.364, 16.604], [5.798, -8.365, 16.601], [2.905, -8.365, 16.6], [7.241, -5.85, 16.6], [4.346, -5.858, 16.603], [11.587, -8.367, 16.602], [5.794, -3.347, 16.602], [2.893, -3.355, 16.599], [10.132, -5.855, 16.6], [7.246, -10.879, 16.604], [1.456, -0.842, 16.599], [8.696, -3.339, 16.599], [10.142, -10.872, 16.606], [8.692, -10.04, 18.303], [5.792, -10.042, 18.314], [2.898, -10.042, 18.313], [7.243, -7.529, 18.338], [4.349, -7.534, 18.324], [11.59, -10.039, 18.32], [5.793, -5.019, 18.32], [2.895, -5.023, 18.322], [10.142, -7.526, 18.31], [4.345, -2.513, 18.328], [1.447, -2.511, 18.303], [8.694, -5.02, 18.312], [7.247, -2.515, 18.318], [7.243, -9.204, 18.266], [4.347, -9.209, 18.257], [11.592, -11.713, 18.259], [5.798, -6.694, 18.253], [2.9, -6.698, 18.26], [10.142, -9.201, 18.267], [4.343, -4.184, 18.26], [1.448, -4.182, 18.26], [8.694, -6.693, 18.257], [2.897, -1.679, 18.253], [10.143, -4.185, 18.244], [7.247, -4.185, 18.261], [5.797, -1.679, 18.266], [15.05, -13.601, 20.812], [11.644, -12.54, 20.862], [18.371, -14.372, 20.926], [14.07, -10.154, 20.941], [10.554, -9.313, 20.927], [17.363, -11.022, 20.942], [15.852, -16.958, 20.927], [12.404, -15.98, 20.825], [19.257, -17.613, 20.93], [16.401, -14.91, 23.954], [13.03, -14.056, 23.922], [19.799, -15.718, 23.978], [15.443, -11.567, 23.967], [12.069, -10.702, 23.968], [18.816, -12.39, 23.996], [17.369, -18.239, 23.961], [13.968, -17.4, 23.969], [20.742, -19.067, 23.958], [17.844, -16.278, 26.928], [14.464, -15.442, 26.928], [11.084, -14.605, 26.928], [16.878, -12.933, 26.928], [13.498, -12.096, 26.928], [10.118, -11.26, 26.928], [15.913, -9.587, 26.928], [12.533, -8.751, 26.928], [9.152, -7.914, 26.928], [14.947, -13.49, 29.788], [11.567, -12.654, 29.788], [18.327, -14.326, 29.788], [13.981, -10.145, 29.788], [10.601, -9.308, 29.788], [17.361, -10.981, 29.788], [15.913, -16.836, 29.788], [12.533, -15.999, 29.788], [19.293, -17.672, 29.788]]}, "structure_relaxed_by_DFT": {"cell_angstrom": [[2.897, -10.036, 0.0], [10.14, -2.509, 0.0], [0.0, 0.0, 35.288]], "elements": ["Re", "Re", "Re", "Re", "Re", "Re", "Re", "Re", "Re", "Re", "Re", "Re", "Re", "B", "B", "B", "B", "B", "B", "B", "B", "B", "B", "B", "B", "B", "B", "B", "B", "B", "B", "B", "B", "B", "B", "B", "B", "B", "B", "Re", "Re", "Re", "Re", "Re", "Re", "Re", "Re", "Re", "Re", "Re", "Re", "Re", "B", "B", "B", "B", "B", "B", "B", "B", "B", "B", "B", "B", "B", "B", "B", "B", "B", "B", "B", "B", "B", "B", "B", "B", "B", "B", "Re", "Re", "Re", "Re", "Re", "Re", "Re", "Re", "Re", "Re", "Re", "Re", "Re", "B", "B", "B", "B", "B", "B", "B", "B", "B", "B", "B", "B", "B", "B", "B", "B", "B", "B", "B", "B", "B", "B", "B", "B", "B", "B", "Re", "Re", "Re", "Re", "Re", "Re", "Re", "Re", "Re", "Re", "Re", "Re", "Re", "B", "B", "B", "B", "B", "B", "B", "B", "B", "B", "B", "B", "B", "B", "B", "B", "B", "B", "B", "B", "B", "B", "B", "B", "B", "B", "Pb", "Pb", "Pb", "Pb", "Pb", "Pb", "Pb", "Pb", "Pb", "Pb", "Pb", "Pb", "Pb", "Pb", "Pb", "Pb", "Pb", "Pb", "Pb", "Pb", "Pb", "Pb", "Pb", "Pb", "Pb", "Pb", "Pb", "Pb", "Pb", "Pb", "Pb", "Pb", "Pb", "Pb", "Pb", "Pb"], "positions_angstrom": [[10.14, -9.2, 5.5], [7.243, -9.2, 5.5], [4.346, -9.2, 5.5], [8.692, -6.691, 5.5], [5.794, -6.691, 5.5], [2.897, -6.691, 5.5], [7.243, -4.182, 5.5], [4.346, -4.182, 5.5], [1.448, -4.182, 5.5], [5.794, -1.673, 5.5], [2.897, -1.673, 5.5], [10.14, -4.182, 5.5], [11.589, -11.709, 5.5], [8.692, -8.364, 6.897], [5.794, -8.364, 6.897], [2.897, -8.364, 6.897], [7.243, -5.854, 6.897], [4.346, -5.854, 6.897], [11.589, -8.364, 6.897], [5.794, -3.345, 6.897], [2.897, -3.345, 6.897], [10.14, -5.854, 6.897], [7.243, -10.873, 6.897], [1.449, -0.836, 6.897], [8.692, -3.345, 6.897], [10.14, -10.873, 6.897], [10.14, -9.2, 7.626], [7.243, -9.2, 7.626], [4.346, -9.2, 7.626], [8.692, -6.691, 7.626], [5.794, -6.691, 7.626], [2.897, -6.691, 7.626], [7.243, -4.182, 7.626], [4.346, -4.182, 7.626], [1.448, -4.182, 7.626], [5.794, -1.673, 7.626], [2.897, -1.673, 7.626], [10.14, -4.182, 7.626], [11.589, -11.709, 7.626], [8.692, -8.364, 9.138], [5.794, -8.364, 9.138], [2.897, -8.364, 9.138], [7.243, -5.854, 9.138], [4.346, -5.854, 9.138], [11.589, -8.364, 9.138], [5.794, -3.345, 9.138], [2.897, -3.345, 9.138], [10.14, -5.854, 9.138], [7.243, -10.873, 9.138], [1.449, -0.836, 9.138], [8.692, -3.345, 9.138], [10.14, -10.873, 9.138], [10.14, -9.2, 10.646], [7.243, -9.2, 10.646], [4.346, -9.2, 10.646], [8.692, -6.691, 10.646], [5.794, -6.691, 10.646], [2.897, -6.691, 10.646], [7.243, -4.182, 10.646], [4.346, -4.182, 10.646], [1.449, -4.182, 10.646], [5.794, -1.673, 10.646], [2.897, -1.673, 10.646], [10.14, -4.182, 10.646], [11.589, -11.709, 10.646], [8.692, -8.364, 11.371], [5.794, -8.364, 11.371], [2.897, -8.364, 11.371], [7.243, -5.854, 11.371], [4.346, -5.854, 11.371], [11.589, -8.364, 11.371], [5.794, -3.345, 11.371], [2.897, -3.345, 11.371], [10.14, -5.854, 11.371], [7.243, -10.873, 11.371], [1.449, -0.836, 11.371], [8.692, -3.345, 11.371], [10.14, -10.873, 11.371], [10.14, -9.2, 12.869], [7.243, -9.2, 12.869], [4.347, -9.198, 12.867], [8.69, -6.691, 12.867], [5.794, -6.691, 12.869], [2.897, -6.69, 12.869], [7.241, -4.181, 12.868], [4.347, -4.182, 12.868], [1.449, -4.184, 12.866], [5.795, -1.672, 12.869], [2.898, -1.672, 12.867], [10.14, -4.181, 12.865], [11.588, -11.708, 12.868], [8.691, -8.364, 14.382], [5.795, -8.362, 14.381], [2.897, -8.362, 14.38], [7.241, -5.854, 14.38], [4.346, -5.855, 14.383], [11.589, -8.365, 14.381], [5.793, -3.345, 14.381], [2.898, -3.347, 14.378], [10.139, -5.855, 14.373], [7.244, -10.872, 14.382], [1.449, -0.835, 14.373], [8.69, -3.344, 14.378], [10.139, -10.872, 14.383], [10.139, -9.199, 15.073], [7.243, -9.2, 15.072], [4.348, -9.198, 15.066], [8.689, -6.691, 15.068], [5.794, -6.69, 15.073], [2.898, -6.69, 15.071], [7.241, -4.181, 15.068], [4.345, -4.183, 15.071], [1.447, -4.182, 15.065], [5.794, -1.672, 15.072], [2.898, -1.674, 15.066], [10.14, -4.181, 15.061], [11.589, -11.706, 15.07], [8.688, -8.361, 16.587], [5.796, -8.36, 16.585], [2.903, -8.364, 16.583], [7.242, -5.848, 16.585], [4.345, -5.856, 16.59], [11.589, -8.362, 16.585], [5.792, -3.347, 16.585], [2.892, -3.349, 16.579], [10.133, -5.852, 16.571], [7.241, -10.876, 16.586], [1.452, -0.84, 16.57], [8.694, -3.341, 16.579], [10.142, -10.87, 16.588], [8.69, -10.035, 18.249], [5.789, -10.04, 18.253], [2.903, -10.04, 18.243], [7.241, -7.524, 18.264], [4.345, -7.53, 18.285], [11.592, -10.034, 18.252], [5.796, -5.016, 18.283], [2.893, -5.014, 18.273], [10.139, -7.52, 18.245], [4.343, -2.511, 18.252], [1.443, -2.508, 18.252], [8.695, -5.013, 18.26], [7.247, -2.51, 18.245], [7.24, -9.202, 18.22], [4.347, -9.204, 18.191], [11.593, -11.709, 18.2], [5.795, -6.69, 18.196], [2.896, -6.691, 18.2], [10.14, -9.196, 18.231], [4.343, -4.18, 18.195], [1.442, -4.177, 18.194], [8.693, -6.687, 18.205], [2.892, -1.676, 18.202], [10.142, -4.181, 18.187], [7.248, -4.178, 18.194], [5.794, -1.672, 18.225], [15.134, -13.679, 20.857], [11.651, -12.484, 20.83], [18.394, -14.362, 20.933], [14.127, -10.185, 20.942], [10.529, -9.309, 20.942], [17.379, -11.002, 20.943], [15.81, -17.05, 20.919], [12.294, -15.926, 20.89], [19.161, -17.609, 20.935], [16.37, -14.872, 23.934], [13.013, -14.051, 23.875], [19.746, -15.728, 23.966], [15.464, -11.54, 23.964], [12.044, -10.76, 23.963], [18.822, -12.378, 24.01], [17.344, -18.249, 23.97], [13.991, -17.414, 23.967], [20.776, -19.054, 23.952], [17.839, -16.29, 26.845], [14.459, -15.453, 26.845], [11.079, -14.617, 26.845], [16.873, -12.944, 26.845], [13.493, -12.108, 26.845], [10.113, -11.272, 26.845], [15.908, -9.599, 26.845], [12.528, -8.763, 26.845], [9.147, -7.926, 26.845], [14.942, -13.502, 29.705], [11.562, -12.666, 29.705], [18.322, -14.338, 29.705], [13.976, -10.156, 29.705], [10.596, -9.32, 29.705], [17.356, -10.993, 29.705], [15.908, -16.847, 29.705], [12.528, -16.011, 29.705], [19.288, -17.684, 29.705]]}, "run_times": ["search of a film's placings with PET-MAD (192 atoms): 49 s on 16 vCPUs (AMD EPYC).", "r²SCAN+rVV10 relaxation of a slab, 5 runs (36 to 192 atoms): 37 to 892 s each on 16 vCPUs (AMD EPYC, Intel Xeon)."]}